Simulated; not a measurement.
{"formula": "Ag3CuSe2", "space_group": "Ibam", "property": "band gap", "method": {"name": "HSE06, without phonons or spin–orbit coupling, but for the values that name the coupling", "program": "dft", "known_error": "In our tests on 80 compounds of Cu or Ag, HSE06 missed the measured gap by 0.35 eV on average, and was usually too narrow."}, "notes": ["Coordinates of k are in the reciprocal axes of the conventional cell."], "structure": {"cell": {"a": 4.735, "b": 12.921, "c": 7.988}, "sites": [["Ag", "4a", 0, 0, 0.25], ["Ag", "8g", 0, 0.3359, 0.25], ["Cu", "4d", 0.5, 0, 0], ["Se", "8j", 0.1733, 0.1365, 0]], "relaxed_in": "r²SCAN", "starting_structure": "a calculated one from the Alexandria database"}, "values": {"band_gap_eV": 1.01, "gap_type": "indirect", "valence_top_at": "zone-boundary point k = (0.5, 0.5, 0)", "conduction_bottom_at": "zone-boundary point k = (0, 1, 0)", "least_direct_gap_eV": 1.48, "least_direct_gap_at": "zone-boundary point k = (0, 1, 0)", "band_gap_with_spin_orbit_eV": 1.0}, "ground_state": {"method": "r²SCAN", "program": "dft", "energy_above_hull_meV_per_atom": 44, "band_gap_eV": 0.55, "magnetic_order": "none"}, "notes_on_the_results": {"notes": ["The gap with spin–orbit coupling is HSE06's, less the 0.01 eV that the coupling takes from the gap in r²SCAN on this structure.", "The remaining notes are on the crystal's structure and ground state.", "Another structure of this formula, one built by analogy with a form of Ag₃AuSe₂, in space group I4_132, lies 39 meV per atom below the crystal."]}, "run_times": {"this_property": ["HSE06 single point with band energies (12 atoms, 108 k-points, bands at 5 k-points): 42 s on 16 vCPUs (AMD EPYC).", "HSE06 single point (12 atoms, 108 k-points): 76 s on 16 vCPUs (Intel Xeon).", "r²SCAN+SOC single point with band energies (12 atoms, 72 k-points, with a search for the band edges over many further k-points): 13 s on 16 vCPUs (AMD EPYC).", "Together these used 35 vCPU-minutes.", "Of these, the runs added for a study of the band edges with spin–orbit coupling (methods run: r²SCAN+SOC) used 3.5 vCPU-minutes.", "A calculation may also rest on runs that weren't added for it."]}}